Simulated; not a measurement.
{"formula": "SrRhPd2B", "space_group": "P4/mmm", "property": "orbital make-up of the electronic states", "method": {"name": "r²SCAN, with Löwdin's projections of the states", "program": "our DFT code", "known_error": "In our tests on 61 crystals, our DFT code and VASP agreed within 0.05 eV on a centre and 1 point on a share nine times in ten, but another choice of orbitals often changes a share by 10 to 60% of itself, and typically moves a centre by 0.1 eV, or by 0.3 for an early metal's d and 0.7 for a metal's p."}, "notes": ["Our DFT code projects the states on free atoms' orbitals, made orthogonal by Löwdin's method, and our own script averages over energy, so counts and shares are approximate.", "A shell's centre is the mean energy of the middle 80% of its filled states, over all its element's atoms, and its marks are the means around their 10% and 90% points. Its count includes its share of the bonds, so a formally empty shell has one too.", "Energies are from the Fermi level, and states are counted down to −12 eV, or −17 for B 2p. A shell may have gaps between its marks, so its centre is a mean and needn't be a level. Weight in a distant band can pull a mark far out, and the centre too.", "Densities of states are of both spins, and are converged to about 5%, except beside narrow peaks and in dips. Those at the Fermi level are averaged over about 0.1 eV, so beside a steep edge they take in its tail.", "The rest of the states lies in shells that aren't named, such as most elements' outer s, or in no orbital, as between the atoms. Most metals' empty p shells aren't projected on, so their neighbours' counts and shares take in part of that weight.", "The empty d shell of Sr is projected on for the shares, and not for the counts.", "The d shell of Sr is wide enough to take in part of the neighbours' states, so its weight at the Fermi level can be too high."], "values": {"filled_shells": {"Rh 4d": {"electrons_per_atom": 8.5, "centre_eV": -2.34, "lower_mark_eV": -4.8, "upper_mark_eV": -1.2}, "Pd 4d": {"electrons_per_atom": 9.4, "centre_eV": -3.39, "lower_mark_eV": -5.1, "upper_mark_eV": -1.9}, "B 2p": {"electrons_per_atom": 2.5, "centre_eV": -4.3, "lower_mark_eV": -6.1, "upper_mark_eV": -1.2}}, "states_at_the_fermi_level_per_eV_per_atom": 0.2, "mean_states_per_eV_per_atom_in_ranges_from_the_fermi_level": {"−1.5 to 0 eV": 0.53, "−0.3 to 0 eV": 0.12, "0 to 0.3 eV": 0.23, "0 to 1.5 eV": 0.41}, "shares_at_the_fermi_level_percent": {"Pd 4d": 29, "B 2p": 25, "Rh 4d": 13, "Sr 4d": 6, "the rest": 26}, "states_at_the_fermi_level_per_eV_per_atom_of_its_element": {"Sr 4d": 0.065, "Rh 4d": 0.14, "Pd 4d": 0.15, "B 2p": 0.26}}, "structure": {"cell": {"a": 4.359, "c": 4.202}, "sites": [["Sr", "1a", 0, 0, 0], ["Rh", "1c", 0.5, 0.5, 0], ["Pd", "2e", 0, 0.5, 0.5], ["B", "1d", 0.5, 0.5, 0.5]], "relaxed_in": "r²SCAN", "starting_structure": "a calculated one from the Alexandria database"}, "ground_state": {"method": "r²SCAN", "program": "our DFT code", "energy_above_hull_meV_per_atom": 93, "magnetic_order": "none"}, "notes_on_the_results": {"notes": ["Within 1.5 eV of the Fermi level the density of states, per eV and atom and averaged over about 0.1 eV, is highest (1.72) at the lower end of that range. Within 1.5 eV of the Fermi level it is lowest (0.090) at −0.30 eV."]}, "run_times": {"this_property": ["Our DFT code, r²SCAN single point with density of states, 2 runs (5 atoms, 576 k-points, 3,600-point k-mesh for the density of states): 30 to 31 s each on 4 vCPUs (Intel Xeon).", "Of these, the runs added for the analysis of the shells (methods run: r²SCAN) used 2.0 vCPU-minutes.", "Of these, the runs added for the analysis of the Fermi level (methods run: r²SCAN) used 2.1 vCPU-minutes.", "A calculation may also rest on runs that weren't added for it."]}}